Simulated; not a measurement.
{"formula": "SnS", "space_group": "Amm2", "property": "orbital make-up of the electronic states", "method": {"name": "r²SCAN+rVV10, with Löwdin's projections of the states", "program": "our DFT code", "known_error": "In our tests on 61 crystals, our DFT code and VASP agreed within 0.05 eV on a centre and 1 point on a share nine times in ten, but another choice of orbitals often changes a share by 10 to 60% of itself, and typically moves a centre by 0.1 eV, or by 0.3 for an early metal's d and 0.7 for a metal's p."}, "notes": ["Our DFT code projects the states on free atoms' orbitals, made orthogonal by Löwdin's method, and our own script averages over energy, so counts and shares are approximate.", "A shell's centre is the mean energy of the middle 80% of its filled states, over all its element's atoms, and its marks are the means around their 10% and 90% points. Its count includes its share of the bonds, so a formally empty shell has one too.", "Energies are from the Fermi level, and states are counted down to −17 eV. A shell may have gaps between its marks, so its centre is a mean and needn't be a level. Weight in a distant band can pull a mark far out, and the centre too.", "Densities of states are of both spins, and are converged to about 5%, except beside narrow peaks and in dips. Those at the Fermi level are averaged over about 0.1 eV, so beside a steep edge they take in its tail.", "The rest of the states lies in shells that aren't named, such as most elements' outer s, or in no orbital, as between the atoms.", "These states are calculated without spin–orbit coupling, which would split Sn 5p."], "structure": {"cell": {"a": 3.914, "b": 9.402, "c": 8.357}, "sites": [["Sn", "2a", 0, 0, 0], ["Sn", "4e", 0.5, 0.2137, 0.2483], ["S", "2b", 0.5, 0, 0.7865], ["S", "4d", 0, 0.2049, 0.4513]], "relaxed_in": "r²SCAN+rVV10", "starting_structure": "a calculated one from the Alexandria database"}, "values": {"filled_shells": {"Sn 5s": {"electrons_per_atom": 1.7, "centre_eV": -6.3, "lower_mark_eV": -10.4, "upper_mark_eV": -1.3}, "Sn 5p": {"electrons_per_atom": 1.8, "centre_eV": null, "lower_mark_eV": null, "upper_mark_eV": -1.6}, "S 3p": {"electrons_per_atom": 4.6, "centre_eV": -3.57, "lower_mark_eV": -7.0, "upper_mark_eV": -1.5}}, "states_at_the_fermi_level_per_eV_per_atom": 0.041, "mean_states_per_eV_per_atom_in_ranges_from_the_fermi_level": {"−1.5 to 0 eV": 0.3, "−0.3 to 0 eV": 0.042, "0 to 0.3 eV": 0.036, "0 to 1.5 eV": 0.23}, "shares_at_the_fermi_level_percent": {"Sn 5p": 40, "S 3p": 32, "Sn 5s": 20, "the rest": 8}, "states_at_the_fermi_level_per_eV_per_atom_of_its_element": {"Sn 5s": 0.016, "Sn 5p": 0.033, "S 3p": 0.026}}, "ground_state": {"method": "r²SCAN+rVV10", "program": "our DFT code", "energy_above_hull_meV_per_atom": 96, "magnetic_order": "none"}, "notes_on_the_results": {"notes": ["Part of Sn 5p lies far down, among the s bands, which pull its lower mark down to −13.3 eV, and can pull its centre too, which comes out at −4.91 eV, so neither is given as a value.", "Within 1.5 eV of the Fermi level the density of states, per eV and atom and averaged over about 0.1 eV, is highest (0.75) at −1.25 eV. It stays above half of that from −1.73 to −0.93 eV, which reaches beyond those 1.5 eV. Within 1.5 eV of the Fermi level it is lowest (0.035) at +0.15 eV.", "The remaining notes are on the crystal's structure and ground state.", "The crystal lies 96 meV per atom above another structure of this formula, a measured one (COD 8104281) in space group Pnma."]}, "run_times": {"this_property": ["Our DFT code, r²SCAN+rVV10 single point with density of states (6 atoms, 324 k-points, 2,057-point k-mesh for the density of states): 18 s on 16 vCPUs (AMD EPYC)."]}}